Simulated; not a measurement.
{"formula": "CdSb2S4", "space_group": "C2/m", "property": "spin–orbit splittings at the band edges", "method": {"name": "r²SCAN with spin–orbit coupling", "program": "dft", "known_error": "In our tests on 11 semiconductors with no atom heavier than tellurium, r²SCAN's split-off energies were typically 5% under the measured ones (in Carrier and Wei, arXiv:cond-mat/0403409), while its gaps are usually too narrow, and its spin splittings have had only one test against measurement (Sakano et al., arXiv:1205.3005)."}, "notes": ["The bands, and so the gap, were made self-consistent with spin–orbit coupling, with no atom moved.", "The crystal has an inversion, which with time reversal keeps every level twofold, so no band's spins are split.", "Coordinates of k are in the reciprocal axes of the conventional cell.", "The remaining notes are on the crystal's structure and ground state.", "The gap in r²SCAN+rVV10 is typically 20 to 30% too narrow, by our tests."], "values": {"r²SCAN_gap_without_the_coupling_eV": 1.48, "r²SCAN_gap_with_the_coupling_eV": 1.45, "valence_top_at": "near k = (0.58, 0, −0.54)", "conduction_bottom_at": "zone-boundary point k = (1, 0, 0)", "valence_spin_splitting_meV": 0, "valence_spin_splitting_coefficient_α_eV_Å": 0, "conduction_spin_splitting_meV": 0, "conduction_spin_splitting_coefficient_α_eV_Å": 0}, "structure": {"cell": {"a": 12.883, "b": 3.851, "c": 7.93, "beta": 106.68}, "sites": [["Cd", "2a", 0, 0, 0], ["Sb", "4i", 0.2474, 0, 0.7591], ["S", "4i", 0.1415, 0, 0.3225], ["S", "4i", 0.3706, 0, 0.0646]], "relaxed_in": "r²SCAN+rVV10", "starting_structure": "a calculated one from the Alexandria database"}, "ground_state": {"method": "r²SCAN+rVV10", "program": "dft", "energy_above_hull_meV_per_atom": 26, "magnetic_order": "none"}, "notes_on_the_results": {"notes": ["Without the coupling, neither edge is a threefold level that lies clear of the other bands, so no split-off energy is given."]}, "run_times": {"this_property": ["r²SCAN single point, 2 runs (7 atoms): 7 s (60 k-points) and 13 s (225 k-points) on 4 vCPUs (Intel Xeon).", "r²SCAN single point with band energies, 3 runs (7 atoms, 60 k-points): from 9 s (bands at 17 k-points) to 24 s (bands at 88 k-points) on 4 vCPUs (Intel Xeon), summing to 42 s.", "r²SCAN+SOC single point with band energies (7 atoms, 60 k-points, with a search for the band edges over many further k-points): 10 s on 16 vCPUs (Intel Xeon).", "Together these used 6.8 vCPU-minutes."]}}